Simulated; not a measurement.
{"formula": "TbMnO3", "space_group": "Pnma", "property": "the electronic and static permittivities, Born charges and optical vibrations at Γ", "method": {"name": "the dielectric response, starting from the crystal as relaxed in HSE06+D3", "program": "our DFT code", "run_in": "HSE06+D3", "as_run": ["Our DFT code calculated the response to a field and the vibrations at Γ by perturbation theory in HSE06+D3, for the relaxed crystal, in its magnetic order. The force constants come from a coarser k-mesh than usual, on which soft polar vibrations come out too soft."], "by_quantity": ["birefringence: HSE06+D3, of the electrons alone, at long wavelengths; in size", "refractive index: HSE06+D3, of the electrons alone, at long wavelengths"], "in_general": "Perturbation theory gives the electronic permittivity and, except in most magnets, the Born charges. Where it can't take the ground state's functional, another stands in. Harmonic vibrations give the ions' part. Against measurements, r²SCAN's electronic permittivity was typically 5% off (HSE06's 2%), at worst 31% high or 66% low, and the top frequency 3%. Across 120 crystals, r²SCAN's static permittivity was typically 4% off below 20, and 21% above. Our DFT code gives the electrons' response and force constants. A repeat uses VASP. Our own scripts take slopes where runs give only forces or Berry phases, impose symmetry and sum rules, find the modes, and apply Gonze and Lee's formulas.", "caveats": ["Our PAW files hold the 4f electrons of Tb in the core, as those of a trivalent ion, so its 4f moments and levels are left out unless a method treats that shell by name."]}, "notes": ["Our DFT code calculated the response to a field and the vibrations at Γ by perturbation theory in HSE06+D3, for the relaxed crystal, in its magnetic order. The force constants come from a coarser k-mesh than usual, on which soft polar vibrations come out too soft."], "structure": {"cell": {"a": 5.817, "b": 7.302, "c": 5.237}, "sites": [["Tb", "4c", 0.0845, 0.25, 0.4816], ["Mn", "4a", 0, 0, 0], ["O", "4c", 0.4662, 0.25, 0.6092], ["O", "8d", 0.1723, 0.5526, 0.7037]], "relaxed_in": "HSE06+D3", "starting_structure": "a measured one from the Crystallography Open Database"}, "values": {"electronic_permittivity": 4.85, "static_permittivity": 16.4, "refractive_index": 2.203, "birefringence": 0.079, "lowest_optical_vibration_at_Γ_in_cm⁻¹": 89, "highest_vibration_at_Γ_without_the_longitudinal_shift_in_cm⁻¹": 694, "highest_vibration_at_Γ_with_the_longitudinal_shift_in_cm⁻¹": 751}, "notes_on_the_results": {"notes": ["Electronic permittivity ε∞, with the ions held: 4.73 along a, 4.75 along b and 5.08 along c, with a mean of 4.85. Well below the gap and above the vibrations, the mean gives a refractive index of 2.203, and the birefringence is 0.079.", "Born charges in e, as means over directions: Tb +3.85, Mn +3.42 (principal values +2.88, +3.56 and +3.83), O1 −2.39 (principal values −3.30, −2.13 and −1.73), O2 −2.44 (principal values −3.09, −2.23 and −2.01).", "Static permittivity, with the ions free and the cell held: 15.0 along a, 15.6 along b and 18.6 along c, with a mean of 16.4. Of the 11.5 that the ions add to the mean, 1.92 comes from the vibration at 269 cm⁻¹ (kinetic energy 47% Mn and 46% O), 1.45 from that at 233 cm⁻¹ (69% Mn, 17% O and 14% Tb) and 1.44 from that at 190 cm⁻¹ (36% Mn, 36% Tb and 28% O). The lowest vibration that adds 0.1 or more is at 121 cm⁻¹ (75% Tb and 21% Mn), and adds 0.12. The polar vibrations' mean frequency, weighted by what each adds and taken over inverse squares, is 249 cm⁻¹.", "Optical vibrations at Γ, without the longitudinal shift, run from 89 to 694 cm⁻¹, and number 57. The lowest one's kinetic energy is 84% Tb and 13% Mn, and the highest one's 100% O. With the field that a long polar wave brings, the highest frequency in any direction is 751 cm⁻¹, and that vibration's kinetic energy is 79% O and 20% Mn."]}, "run_times": {"this_calculation": ["Our DFT code, HSE06+D3 DFPT Γ-point phonons with their ground state (20 atoms, 24 k-points, spin-polarised): 54 min on 32 vCPUs (AMD EPYC).", "Our DFT code, HSE06 single point (20 atoms, 36 k-points, spin-polarised): 3.6 min on 16 vCPUs (Intel Xeon).", "Our DFT code, HSE06 DFPT permittivity and Born charges with their ground state (20 atoms, 36 k-points, spin-polarised): 18 min on 32 vCPUs (Intel Xeon).", "Together these used 39 vCPU-hours."]}}